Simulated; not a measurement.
{"formula": "MgAg3", "space_group": "I4/mmm", "property": "plasma frequency and Fermi velocity", "method": {"name": "r²SCAN", "program": "The DFT code and BoltzTraP2 26.3.1", "known_error": "In our tests on 28 metals, its plasma frequencies missed the measured ones by 13% in the median and were mostly too high, most of all in the magnets Fe and FeSn, at 1.7 and 2.6 times the measured."}, "notes": ["BoltzTraP2 interpolated the bands from 278 irreducible k-points. The sums over the Fermi surface are at 300 K, without spin–orbit coupling. The plasma frequency is Drude's, unscreened. All electrons are taken to have one mean free path λ, which isn't calculated. Correlations that make electrons heavier are left out."], "structure": {"cell": {"a": 4.123, "c": 8.214}, "sites": [["Mg", "2a", 0, 0, 0], ["Ag", "2b", 0, 0, 0.5], ["Ag", "4d", 0, 0.5, 0.25]], "relaxed_in": "r²SCAN", "starting_structure": "a calculated one from the Materials Project"}, "values": {"plasma_frequency_eV": 8.82, "rms_fermi_velocity_1e5_m_per_s": 13.9, "resistivity_times_mean_free_path_1e-16_ohm_m2": 8.9, "lowest_plasma_frequency_eV": 8.63, "highest_plasma_frequency_eV": 9.19, "resistivity_times_mean_free_path_along_best_axis_1e-16_ohm_m2": 8.17, "resistivity_times_mean_free_path_along_worst_axis_1e-16_ohm_m2": 9.32}, "ground_state": {"method": "r²SCAN", "program": "dft", "energy_above_hull_meV_per_atom": 0, "magnetic_order": "none"}, "notes_on_the_results": {"notes": ["The plasma frequency is 8.63 eV in the ab plane and 9.19 along c, with a root mean square of 8.82. On their own k-mesh, these sums have 0.27 states per eV and atom at the Fermi level.", "The resistivity times λ is 9.32 × 10⁻¹⁶ Ω m² in the ab plane and 8.17 along c, with a harmonic mean of 8.90."]}, "run_times": {"this_property": ["r²SCAN single point with band energies, 3 runs (4 atoms, 600 k-points): from 12 s (bands at 105 k-points) to 16 s (bands at 278 k-points) on 4 vCPUs (Intel Xeon), summing to 43 s.", "BoltzTraP2, band interpolation and Boltzmann transport, 2 runs (4 atoms, 3 bands): 12 s (278 irreducible k-points) and 14 s (105 irreducible k-points) on 4 vCPUs (Intel Xeon).", "Together these used 4.6 vCPU-minutes."]}}